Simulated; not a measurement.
{"formula": "C16H24N6O8", "space_group": "P-1", "property": "effective masses", "method": {"name": "r²SCAN+rVV10 without spin–orbit coupling or phonons, as the bare bands' conductivity masses, averaged over each edge's carriers at 300 K", "program": "The DFT code and BoltzTraP2 26.3.1"}, "notes": ["A carrier's mass is the harmonic mean over directions.", "The distance to the next band is the least at one k-point, among the states within 0.1 eV of the edge.", "A density-of-states mass gives the effective density of states at 300 K, and can lie under the conductivity mass where a band isn't parabolic.", "Values are capped at 50 mₑ. A heavier mass is only rough, and the interpolation's noise can make it far too light.", "Coordinates of k are in the reciprocal axes of the conventional cell.", "The remaining notes are on the crystal's structure and ground state.", "In a crystal of molecules, the gap in r²SCAN+rVV10 was typically 35 to 45% narrower than by G₀W₀ in our tests."], "caution": "Some of these results are doubtful; see the notes after them.", "values": {"electron_mass_mₑ": 9.4, "electron_masses_by_direction_mₑ": {"along a": 3.3, "at 5° from c": "over 50", "normal to the ac plane": "over 50"}, "electron_density_of_states_mass_mₑ": 8.0, "effective_density_of_conduction_states_at_300_K_per_cm3": 5.7e+20, "conduction_bottom_at": "zone-boundary point k = (0, 0, 0.5)", "distance_to_the_next_conduction_band_eV": 0.22, "hole_mass_mₑ": 20, "hole_masses_by_direction_mₑ": {"at 6° from [1−10]": 7.8, "at 18° from a": "over 50", "normal to the ab plane": "over 50"}, "hole_density_of_states_mass_mₑ": 12, "effective_density_of_valence_states_at_300_K_per_cm3": 1e+21, "valence_top_at": "Γ", "distance_to_the_next_valence_band_eV": 0.04}, "structure": {"cell": {"a": 4.465, "b": 9.26, "c": 11.164, "alpha": 78.4, "beta": 84.73, "gamma": 87.23}, "sites": [["C", "2i", 0.052, 0.0938, 0.2569], ["C", "2i", 0.0872, 0.0209, 0.0491], ["C", "2i", 0.1196, 0.9438, 0.8435], ["C", "2i", 0.2458, 0.5228, 0.1227], ["C", "2i", 0.3021, 0.2582, 0.5573], ["C", "2i", 0.3938, 0.352, 0.64], ["C", "2i", 0.4044, 0.6765, 0.2711], ["C", "2i", 0.4169, 0.549, 0.2211], ["H", "2i", 0.0491, 0.3845, 0.9864], ["H", "2i", 0.0459, 0.8183, 0.5835], ["H", "2i", 0.12, 0.5469, 0.5858], ["H", "2i", 0.1981, 0.1862, 0.22], ["H", "2i", 0.1886, 0.0005, 0.301], ["H", "2i", 0.224, 0.1165, 0.0086], ["H", "2i", 0.2454, 0.9303, 0.0812], ["H", "2i", 0.2629, 0.0376, 0.8047], ["H", "2i", 0.2695, 0.8499, 0.8774], ["H", "2i", 0.2861, 0.9496, 0.5996], ["H", "2i", 0.2648, 0.7742, 0.2476], ["H", "2i", 0.2989, 0.7751, 0.6828], ["O", "2i", 0.0766, 0.6376, 0.0787], ["O", "2i", 0.105, 0.3113, 0.485], ["O", "2i", 0.2595, 0.4055, 0.0857], ["O", "2i", 0.4263, 0.1328, 0.5662], ["N", "2i", 0.16, 0.8614, 0.6455], ["N", "2i", 0.2769, 0.4897, 0.6413], ["N", "2i", 0.3873, 0.5526, 0.724]], "relaxed_in": "r²SCAN+rVV10", "starting_structure": "a measured one from the Crystallography Open Database"}, "ground_state": {"method": "r²SCAN+rVV10", "program": "dft", "energy_above_hull_meV_per_atom": 155, "magnetic_order": "none"}, "notes_on_the_results": {"notes": ["Electrons, whose edge lies at the zone-boundary point k = (0, 0, 0.5): 3.32 mₑ along a, 56 at 5° from c and 1400 normal to the ac plane, with a harmonic mean of 9.38. Their density-of-states mass, with all bands and valleys, is 8.01 mₑ. At the edge's own wavevector, the next band lies 0.31 eV higher. Among the states within 0.1 eV of the edge, that vertical distance falls to about 0.22 eV.", "The valence band comes within 0.02 eV of its top at the zone-boundary point k = (0, 0, 0.5) too.", "Holes, whose edge lies at Γ: 7.79 mₑ at 6° from [1−10], 52 at 18° from a and 1300 normal to the ab plane, with a harmonic mean of 20.2. Their band comes within 0.02 eV of that edge at the zone-boundary point k = (0, 0, 0.5), where the gap counts as direct. Their density-of-states mass, with all bands and valleys, is 12.0 mₑ. At the edge's own wavevector, the next band lies 0.15 eV lower. Among the states within 0.1 eV of the edge, that vertical distance falls to about 0.04 eV.", "HSE06 puts the valence top at zone-boundary point k = (0.5, 0.5, 0.5), so the holes' masses may differ from these."], "on_the_method": {"known_error": "We have no test on crystals of molecules or on bands as narrow as its electrons' and holes', whose masses depend strongly on the functional, and whose real carriers often hop as small polarons."}}, "run_times": {"this_property": ["r²SCAN+rVV10 single point with band energies, 4 runs (54 atoms, 24 k-points): from 10 s (bands at 55 k-points) to 44 s (bands at 320 k-points) on 16 vCPUs, summing to 91 s.", "BoltzTraP2, band interpolation and Boltzmann transport (54 atoms, 9 bands, 258 irreducible k-points): 4 s on 4 vCPUs (Intel Xeon).", "Together these used 25 vCPU-minutes."]}}